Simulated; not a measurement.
{"material": "amorphous SiO₂/largely crystalline HfO₂ with an oxide layer of 50% Mg and 50% Ti", "family": "dipole layers between amorphous silica and largely crystalline hafnia", "design": {"dopant": "Mg", "codopant": "Ti", "share": 50}, "added_cations_1e14_per_cm2": {"Mg": 3.63, "Ti": 3.63}, "method": "Learned potentials made this structure. NEP89 quenched the two films, and PET-MAD relaxed them, and then, with every mass set to 25 u, melted the middle of the stack at 5000 K, held it at 3200 K for 4.5 ps, cooled it to 1400 K in 9 ps and then to 100 K, and relaxed it. r²SCAN at 500 eV (PAW, Γ point, dipole correction) then relaxed it for up to 12 steps, towards 0.12 eV/Å. Atoms tagged 0 stayed where the potentials put them, and those tagged 2 moved as one body. The undoped stacks' and crystalline oxides' values were calculated beforehand in the DFT code, with the same PAW files. A threshold shift is the vacuum step of a blank, which is the same stack with a layer of HfO₂, less this stack's.", "check_against_measurements": "This method missed its check: for six elements, differences between mean shifts were 0.32 V off, where 0.25 was allowed and predicting no change gives 0.44. That supports a large change's direction, and not its size. The other quantities are unchecked. Measured with Ti alone, in other stacks: about +0.25 V for 1 nm of its oxide (Maeng et al., Applied Physics Letters 96, 082905, 2010).", "limits": "There is no silicon channel, gate metal or fixed charge, and the layer was put at the interface by hand. The potentials have no explicit long-range electrostatics. PET-MAD's energies favour large dipoles more than r²SCAN's do, so it probably exaggerates differences between layers. The slab's free faces can set its gap. The melt's height is fixed by an assumed volume for each oxide, which the added thickness mostly repeats.", "note": "This is one small glass. Its step scatters from glass to glass by 0.6 to 1.2 V, depending on the layer, so only the mean of many is a prediction. A state's shares are as the DFT code divides it among the atoms, and another division would give other shares.", "zero_of_the_shifts": "The blank only adds HfO₂ to HfO₂, which should shift nothing, yet its vacuum step lies 0.26 ± 0.05 V from that of the stack with no layer, for an unknown cause. So the zero of these shifts is unsure by about that much, and those from the blank were mostly more negative than the measured ones. This layer's mean shift is negative from the blank and positive from the stack with no layer, so the calculation doesn't show which way it moves a threshold.", "threshold_shift_of_all_cells_V": {"mean": -0.203, "standard_error": 0.084, "cells": 128, "mean_from_the_stack_with_no_layer": 0.062}, "r2SCAN": {"vacuum_step_hafnia_less_silica_eV": -1.642, "slab_gap_eV": 3.279, "highest_filled_state_shares": {"Si": 0.04, "O": 0.94, "Hf": 0.0, "Ti": 0.0, "Mg": 0.02}, "lowest_empty_state_shares": {"Si": 0.0, "O": 0.21, "Hf": 0.04, "Ti": 0.74, "Mg": 0.0}, "threshold_shift_V": -0.224, "largest_force_left_eV_per_angstrom": 0.113, "dopants": {"Mg": {"effective_coordination_number": 3.91, "oxygen_bond_angstrom": 2.002, "share_of_its_oxygens_on_Si": 0.5, "share_of_its_oxygens_on_Hf": 0.62}, "Ti": {"effective_coordination_number": 4.43, "oxygen_bond_angstrom": 1.882, "share_of_its_oxygens_on_Si": 0.28, "share_of_its_oxygens_on_Hf": 0.67}}, "Si_O_Si_bridges": 42, "oxygens_on_one_Si": 12, "O_O_bonds": 0}, "structure_from_the_learned_potentials": {"cell_angstrom": [10.5, 10.5, 29.0], "elements": "Si O O O O Si O Si O O O O O O O O Si O O O O Si Si O Si Si Si Si O O O O O O O O O Si O O O Si Si O O O Si O Si Si Si Si O O Si O O O O O O O Si Si O O Si Si O Si O O O O O O O Hf O O O O O O Hf Hf Hf Hf Hf Hf Hf O O Hf Hf Hf Hf Hf Hf Hf Hf Hf Hf O O O O O Hf O O O Hf O O Hf O O O O O O O O O O O O O Hf O O Hf O O O O O Hf O O O O O O O Ti O O O O Mg Ti O O Mg O Mg Mg Ti O O Ti O", "tags": "00000110011001011111111110001000100000011011111001110100100101001111111022111212111212111222212111111221221221112122111222122212221122221112211211111111111111111111", "positions_angstrom": [[9.438, 1.567, 7.548], [3.667, 6.087, 7.707], [10.252, 8.343, 5.927], [7.912, 2.169, 7.7], [0.241, 3.894, 8.829], [2.101, 8.282, 13.603], [6.189, 4.171, 13.699], [0.986, 3.529, 7.455], [6.335, 0.138, 7.462], [8.104, 5.539, 12.544], [6.809, 1.341, 11.724], [3.45, 8.221, 9.23], [4.907, 9.695, 5.57], [1.708, 2.218, 10.733], [9.073, 8.654, 8.426], [4.811, 5.417, 16.432], [1.567, 5.515, 12.186], [6.365, 3.915, 11.144], [1.066, 5.758, 10.644], [2.621, 4.28, 12.148], [3.53, 9.054, 13.516], [6.009, 7.379, 10.857], [6.568, 4.997, 12.355], [2.202, 6.844, 12.841], [10.322, 5.041, 9.862], [6.342, 1.71, 7.817], [2.511, 9.424, 8.64], [1.383, 8.343, 6.13], [0.89, 9.148, 12.908], [2.467, 2.821, 7.578], [5.47, 8.047, 7.51], [5.261, 2.635, 7.001], [8.78, 3.187, 13.292], [9.355, 0.16, 6.767], [1.267, 4.969, 6.781], [10.402, 2.577, 6.692], [9.43, 6.233, 9.167], [3.481, 10.419, 5.982], [10.253, 1.352, 8.941], [1.76, 10.293, 9.763], [5.387, 6.498, 9.634], [2.72, 5.62, 6.46], [1.862, 2.257, 14.84], [9.536, 4.128, 10.953], [5.889, 1.956, 9.366], [5.469, 8.833, 11.086], [2.76, 2.67, 11.917], [7.583, 8.795, 6.182], [6.082, 9.27, 6.647], [5.836, 2.379, 10.931], [4.871, 9.188, 14.454], [9.002, 7.703, 9.723], [2.229, 6.995, 5.697], [10.307, 0.538, 11.393], [9.071, 9.065, 6.838], [2.196, 9.582, 5.412], [0.319, 2.728, 15.02], [1.453, 8.596, 7.736], [3.56, 4.339, 5.794], [7.594, 7.578, 10.468], [3.37, 10.364, 7.622], [9.956, 8.401, 10.858], [4.518, 7.212, 8.519], [3.714, 2.834, 6.481], [8.718, 9.873, 12.836], [0.235, 5.114, 13.056], [10.105, 9.515, 12.019], [9.333, 4.498, 12.523], [4.279, 2.299, 11.477], [0.778, 1.026, 10.155], [5.772, 6.37, 12.119], [3.457, 1.497, 5.551], [0.264, 9.652, 21.562], [3.768, 1.878, 21.77], [0.295, 9.053, 18.099], [2.935, 3.392, 15.333], [4.703, 0.064, 15.333], [7.267, 0.406, 23.151], [6.997, 7.246, 18.102], [7.263, 9.652, 21.564], [4.308, 1.786, 17.265], [5.983, 2.98, 15.964], [4.318, 9.131, 17.508], [5.515, 6.813, 23.582], [7.313, 5.935, 19.703], [3.766, 0.405, 23.149], [10.172, 1.713, 16.628], [7.301, 9.353, 18.964], [10.482, 8.488, 16.182], [2.015, 8.244, 22.046], [9.016, 2.997, 22.066], [9.014, 4.371, 23.535], [2.017, 1.556, 23.586], [0.163, 7.228, 19.178], [5.516, 8.243, 22.046], [3.824, 2.063, 19.211], [0.32, 3.777, 19.345], [6.177, 0.983, 16.468], [5.162, 7.248, 17.122], [7.513, 2.147, 19.116], [3.666, 8.955, 19.376], [7.264, 5.663, 23.161], [3.765, 5.663, 23.16], [5.609, 8.619, 19.943], [9.014, 6.812, 23.581], [5.514, 9.617, 23.513], [6.367, 9.4, 13.823], [2.013, 4.371, 23.535], [5.516, 2.995, 22.067], [1.639, 8.162, 15.163], [1.456, 5.581, 19.337], [2.913, 0.29, 19.025], [0.265, 5.662, 23.159], [9.413, 5.544, 19.369], [3.763, 4.403, 21.581], [0.266, 0.406, 23.149], [8.133, 1.942, 17.204], [3.689, 3.944, 18.248], [5.433, 5.693, 19.972], [0.264, 4.404, 21.58], [5.515, 4.371, 23.535], [7.266, 4.405, 21.58], [5.004, 7.824, 15.274], [0.266, 1.881, 21.771], [9.018, 9.616, 23.514], [2.014, 6.812, 23.58], [9.701, 10.37, 15.764], [3.765, 7.126, 21.764], [0.264, 7.126, 21.763], [9.016, 8.242, 22.046], [9.092, 2.97, 20.031], [2.174, 3.067, 20.004], [2.017, 2.995, 22.066], [9.016, 1.555, 23.588], [7.265, 7.126, 21.763], [7.267, 1.881, 21.772], [3.674, 6.984, 18.516], [5.593, 2.692, 19.952], [3.499, 5.334, 19.624], [5.518, 1.555, 23.588], [2.016, 9.618, 23.514], [1.882, 8.204, 20.0], [8.842, 8.056, 19.899], [3.76, 9.651, 21.561], [0.436, 1.735, 18.457], [1.779, 0.996, 15.895], [8.907, 5.125, 17.285], [7.226, 9.662, 16.639], [7.517, 1.305, 14.708], [10.201, 3.891, 17.402], [8.593, 0.327, 19.4], [0.098, 0.063, 19.524], [7.384, 3.328, 14.771], [10.039, 6.741, 17.211], [7.454, 4.397, 18.366], [3.258, 0.143, 16.777], [6.202, 0.582, 18.551], [6.662, 9.926, 11.994], [8.496, 1.388, 12.748], [4.314, 3.726, 16.45], [8.861, 8.088, 15.034], [8.239, 4.664, 15.666], [8.046, 9.636, 14.919], [2.288, 1.922, 13.289]]}, "structure_after_r2SCAN": {"cell_angstrom": [10.5, 10.5, 29.0], "elements": "Si O O O O Si O Si O O O O O O O O Si O O O O Si Si O Si Si Si Si O O O O O O O O O Si O O O Si Si O O O Si O Si Si Si Si O O Si O O O O O O O Si Si O O Si Si O Si O O O O O O O Hf O O O O O O Hf Hf Hf Hf Hf Hf Hf O O Hf Hf Hf Hf Hf Hf Hf Hf Hf Hf O O O O O Hf O O O Hf O O Hf O O O O O O O O O O O O O Hf O O Hf O O O O O Hf O O O O O O O Ti O O O O Mg Ti O O Mg O Mg Mg Ti O O Ti O", "tags": "00000110011001011111111110001000100000011011111001110100100101001111111022111212111212111222212111111221221221112122111222122212221122221112211211111111111111111111", "positions_angstrom": [[9.438, 1.567, 7.548], [3.667, 6.087, 7.707], [10.252, 8.343, 5.927], [7.912, 2.169, 7.7], [0.241, 3.894, 8.829], [2.095, 8.098, 13.605], [6.121, 4.03, 13.697], [0.986, 3.529, 7.455], [6.335, 0.138, 7.462], [8.061, 5.423, 12.609], [6.807, 1.213, 11.729], [3.45, 8.221, 9.23], [4.907, 9.695, 5.57], [1.677, 2.168, 10.746], [9.073, 8.654, 8.426], [4.743, 5.05, 16.38], [1.529, 5.333, 12.219], [6.362, 3.802, 11.158], [1.042, 5.644, 10.692], [2.608, 4.123, 12.213], [3.543, 8.812, 13.496], [5.999, 7.293, 10.859], [6.53, 4.879, 12.376], [2.156, 6.653, 12.885], [10.286, 5.015, 9.866], [6.342, 1.71, 7.817], [2.511, 9.424, 8.64], [1.383, 8.343, 6.13], [0.922, 9.008, 12.904], [2.467, 2.821, 7.578], [5.47, 8.047, 7.51], [5.261, 2.635, 7.001], [8.702, 3.031, 13.221], [9.355, 0.16, 6.767], [1.267, 4.969, 6.781], [10.402, 2.577, 6.692], [9.43, 6.233, 9.167], [3.481, 10.419, 5.982], [10.253, 1.352, 8.941], [1.748, 10.268, 9.765], [5.397, 6.458, 9.602], [2.72, 5.62, 6.46], [1.799, 1.93, 14.802], [9.446, 4.103, 10.915], [5.892, 1.897, 9.369], [5.412, 8.726, 11.104], [2.759, 2.526, 11.931], [7.583, 8.795, 6.182], [6.082, 9.27, 6.647], [5.837, 2.268, 10.943], [4.906, 8.876, 14.4], [8.99, 7.689, 9.714], [2.229, 6.995, 5.697], [10.305, 0.437, 11.396], [9.071, 9.065, 6.838], [2.196, 9.582, 5.412], [0.225, 2.323, 14.92], [1.453, 8.596, 7.736], [3.56, 4.339, 5.794], [7.588, 7.577, 10.485], [3.37, 10.364, 7.622], [9.993, 8.324, 10.831], [4.518, 7.212, 8.519], [3.714, 2.834, 6.481], [8.759, 9.699, 12.841], [0.19, 4.907, 13.067], [10.148, 9.402, 12.014], [9.27, 4.364, 12.506], [4.276, 2.172, 11.474], [0.755, 0.982, 10.159], [5.76, 6.258, 12.097], [3.457, 1.497, 5.551], [0.225, 9.2, 21.531], [3.729, 1.426, 21.739], [0.248, 8.629, 18.089], [2.81, 3.086, 15.382], [4.727, -0.282, 15.322], [7.228, -0.046, 23.12], [6.943, 6.836, 18.05], [7.223, 9.2, 21.532], [4.306, 1.41, 17.244], [5.904, 2.617, 15.859], [4.253, 8.712, 17.436], [5.475, 6.361, 23.55], [7.264, 5.537, 19.676], [3.727, -0.048, 23.118], [10.098, 1.36, 16.571], [7.251, 8.935, 18.907], [10.447, 8.098, 16.166], [1.976, 7.791, 22.015], [8.976, 2.544, 22.035], [8.974, 3.918, 23.504], [1.977, 1.104, 23.555], [0.126, 6.801, 19.153], [5.476, 7.791, 22.015], [3.787, 1.656, 19.176], [0.284, 3.355, 19.302], [6.178, 0.647, 16.452], [5.134, 6.876, 17.02], [7.48, 1.708, 19.134], [3.632, 8.525, 19.318], [7.225, 5.21, 23.13], [3.725, 5.211, 23.129], [5.571, 8.21, 19.904], [8.975, 6.36, 23.55], [5.474, 9.165, 23.482], [6.395, 9.135, 13.77], [1.974, 3.918, 23.504], [5.477, 2.543, 22.036], [1.641, 7.962, 15.17], [1.422, 5.156, 19.287], [2.907, -0.126, 18.974], [0.225, 5.21, 23.128], [9.383, 5.112, 19.332], [3.724, 3.951, 21.55], [0.227, -0.046, 23.118], [8.074, 1.545, 17.227], [3.691, 3.556, 18.249], [5.398, 5.314, 20.01], [0.225, 3.952, 21.548], [5.476, 3.919, 23.504], [7.226, 3.952, 21.549], [5.055, 7.488, 15.18], [0.226, 1.429, 21.74], [8.979, 9.163, 23.483], [1.975, 6.36, 23.548], [9.686, 9.984, 15.788], [3.726, 6.674, 21.733], [0.225, 6.674, 21.732], [8.976, 7.79, 22.015], [9.071, 2.537, 20.004], [2.121, 2.624, 19.969], [1.978, 2.543, 22.035], [8.977, 1.103, 23.557], [7.226, 6.674, 21.732], [7.228, 1.428, 21.741], [3.674, 6.57, 18.47], [5.554, 2.249, 19.935], [3.469, 4.951, 19.599], [5.479, 1.103, 23.557], [1.977, 9.165, 23.483], [1.856, 7.756, 19.965], [8.78, 7.598, 19.866], [3.721, 9.199, 21.53], [0.384, 1.323, 18.388], [1.762, 0.663, 15.84], [8.871, 4.728, 17.281], [7.205, 9.294, 16.577], [7.574, 1.056, 14.684], [10.162, 3.488, 17.349], [8.55, -0.114, 19.39], [0.05, -0.346, 19.466], [7.301, 3.062, 14.695], [10.004, 6.333, 17.179], [7.408, 3.995, 18.362], [3.237, -0.222, 16.721], [6.164, 0.156, 18.519], [6.658, 9.792, 11.969], [8.518, 1.202, 12.759], [4.256, 3.357, 16.426], [8.863, 7.746, 14.958], [8.171, 4.319, 15.664], [8.062, 9.299, 14.869], [2.308, 1.691, 13.259]]}, "run_times": ["melt and quench of 2 cells with the learned potential PET-MAD, 64 runs (164 atoms): 3,174 to 5,339 s each on 4 vCPUs (AMD EPYC, Intel Xeon).", "r²SCAN relaxation, 128 runs (164 atoms): 105 to 850 s each on 16 vCPUs (AMD EPYC, Intel Xeon).", "HSE06 single point, 4 runs (164 atoms): 424 to 1,184 s each on 16 vCPUs (AMD EPYC, Intel Xeon)."]}